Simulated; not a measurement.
{"material": "amorphous SiO₂/largely crystalline HfO₂ with an oxide layer of 75% Ca and 25% Mg", "family": "dipole layers between amorphous silica and largely crystalline hafnia", "design": {"dopant": "Ca", "codopant": "Mg", "share": 25}, "added_cations_1e14_per_cm2": {"Ca": 5.44, "Mg": 1.81}, "method": "Learned potentials made this structure. NEP89 quenched the two films, and PET-MAD relaxed them, and then, with every mass set to 25 u, melted the middle of the stack at 5000 K, held it at 3200 K for 4.5 ps, cooled it to 1400 K in 9 ps and then to 100 K, and relaxed it. r²SCAN at 500 eV (PAW, Γ point, dipole correction) then relaxed it for up to 12 steps, towards 0.12 eV/Å. Atoms tagged 0 stayed where the potentials put them, and those tagged 2 moved as one body. The undoped stacks' and crystalline oxides' values were calculated beforehand in the DFT code, with the same PAW files. A threshold shift is the vacuum step of a blank, which is the same stack with a layer of HfO₂, less this stack's.", "check_against_measurements": "This method missed its check: for six elements, differences between mean shifts were 0.32 V off, where 0.25 was allowed and predicting no change gives 0.44. That supports a large change's direction, and not its size. The other quantities are unchecked. No measured shift was compared for Ca.", "limits": "There is no silicon channel, gate metal or fixed charge, and the layer was put at the interface by hand. The potentials have no explicit long-range electrostatics. PET-MAD's energies favour large dipoles more than r²SCAN's do, so it probably exaggerates differences between layers. The slab's free faces can set its gap. The melt's height is fixed by an assumed volume for each oxide, which the added thickness mostly repeats.", "note": "This is one small glass. Its step scatters from glass to glass by 0.6 to 1.2 V, depending on the layer, so only the mean of many is a prediction. A state's shares are as the DFT code divides it among the atoms, and another division would give other shares.", "zero_of_the_shifts": "The blank only adds HfO₂ to HfO₂, which should shift nothing, yet its vacuum step lies 0.26 ± 0.05 V from that of the stack with no layer, for an unknown cause. So the zero of these shifts is unsure by about that much, and those from the blank were mostly more negative than the measured ones.", "threshold_shift_of_all_cells_V": {"mean": -0.756, "standard_error": 0.079, "cells": 127, "mean_from_the_stack_with_no_layer": -0.495}, "r2SCAN": {"vacuum_step_hafnia_less_silica_eV": 0.061, "slab_gap_eV": 3.851, "highest_filled_state_shares": {"O": 0.96, "Si": 0.0, "Hf": 0.04, "Ca": 0.0, "Mg": 0.0}, "lowest_empty_state_shares": {"O": 0.55, "Si": 0.23, "Hf": 0.19, "Ca": 0.03, "Mg": 0.01}, "threshold_shift_V": -1.327, "largest_force_left_eV_per_angstrom": 0.074, "dopants": {"Ca": {"effective_coordination_number": 5.14, "oxygen_bond_angstrom": 2.376, "share_of_its_oxygens_on_Si": 0.46, "share_of_its_oxygens_on_Hf": 0.62}, "Mg": {"effective_coordination_number": 3.58, "oxygen_bond_angstrom": 2.006, "share_of_its_oxygens_on_Si": 0.86, "share_of_its_oxygens_on_Hf": 0.14}}, "Si_O_Si_bridges": 43, "oxygens_on_one_Si": 10, "O_O_bonds": 0}, "structure_from_the_learned_potentials": {"cell_angstrom": [10.5, 10.5, 29.0], "elements": "O O Si O O O O O O Si Si O Si Si Si O O O Si O O O Si O O O Si Si O O Si O O O Si O Si O O Si O O O O O Si O Si O Si Si O O Si Si Si O O O O O Si O O O O Si Si O O O O Hf O O Hf Hf O O Hf O O O Hf O O O O O O O O O Hf O O O Hf Hf O O Hf O Hf O O Hf O Hf O Hf O O O Hf O Hf Hf O O O O O Hf Hf O Hf Hf Hf Hf O O O O O O Hf O O O O Hf O O Ca O O Ca O Mg Ca O Mg O O Ca Ca O O Ca", "tags": "0111101110000010111110111110000101101110001000100110001101101110110101012112212111112221121122221122211112222121211112222211211211111122112222221111111111111111", "positions_angstrom": [[4.499, 5.243, 8.312], [2.017, 2.485, 9.882], [6.506, 3.963, 11.539], [5.628, 0.194, 12.767], [2.272, 8.286, 11.896], [5.368, 9.921, 8.142], [5.557, 1.44, 15.166], [9.014, 0.754, 10.023], [9.846, 5.263, 13.093], [0.792, 3.009, 8.963], [7.914, 2.068, 6.688], [8.447, 5.785, 8.822], [2.76, 0.124, 5.948], [0.438, 2.083, 6.178], [7.876, 6.949, 9.849], [2.792, 8.955, 5.535], [0.748, 6.481, 10.674], [8.259, 8.549, 9.623], [9.075, 6.686, 12.837], [7.94, 7.137, 13.9], [8.515, 9.745, 12.02], [0.823, 3.657, 5.793], [3.716, 8.124, 11.072], [5.956, 1.01, 10.188], [4.841, 8.19, 12.195], [7.732, 3.319, 10.68], [2.302, 2.344, 11.474], [3.788, 9.513, 8.336], [1.086, 4.467, 8.244], [6.609, 2.054, 5.683], [2.963, 7.455, 6.366], [6.26, 6.804, 9.71], [4.731, 3.863, 6.058], [3.701, 1.545, 11.572], [4.97, 5.807, 9.734], [4.02, 1.155, 5.53], [0.739, 7.876, 11.407], [2.382, 0.13, 14.445], [1.009, 2.281, 14.956], [8.201, 5.135, 7.365], [9.337, 1.757, 5.935], [6.716, 5.608, 6.796], [8.892, 1.802, 12.386], [8.079, 3.522, 7.392], [2.84, 0.066, 7.567], [6.01, 0.874, 8.558], [6.452, 5.071, 12.672], [5.057, 2.26, 6.216], [9.622, 5.495, 6.594], [8.914, 2.201, 10.8], [5.276, 1.284, 11.643], [3.342, 8.028, 7.843], [1.396, 0.926, 5.488], [5.08, 5.308, 6.783], [8.826, 0.35, 13.156], [6.052, 0.14, 14.349], [7.493, 1.018, 7.879], [7.717, 0.184, 14.345], [5.325, 4.422, 10.507], [1.676, 6.366, 6.382], [3.764, 6.627, 10.411], [1.165, 1.04, 13.915], [10.138, 3.142, 10.164], [4.261, 6.503, 5.985], [3.654, 9.335, 9.961], [5.444, 9.282, 14.985], [0.707, 5.04, 6.732], [9.104, 9.662, 10.492], [0.707, 1.94, 7.76], [2.268, 3.821, 12.132], [5.08, 1.998, 7.829], [10.2, 0.229, 14.029], [9.035, 4.684, 21.973], [5.563, 10.248, 19.814], [5.188, 7.852, 18.814], [3.783, 2.097, 23.079], [7.283, 2.098, 23.081], [4.201, 6.344, 14.148], [5.532, 6.046, 23.454], [3.946, 5.758, 16.051], [2.05, 4.449, 19.746], [7.021, 9.477, 17.373], [8.165, 6.911, 18.311], [6.229, 6.258, 18.456], [0.279, 8.82, 21.697], [9.036, 3.241, 23.503], [3.783, 8.819, 21.694], [4.259, 5.326, 18.025], [6.958, 4.322, 17.694], [3.787, 6.098, 21.495], [3.964, 10.474, 17.485], [8.853, 4.537, 19.89], [7.277, 8.818, 21.696], [9.028, 9.932, 21.98], [7.281, 6.099, 21.495], [9.028, 0.798, 23.453], [0.525, 2.121, 17.962], [0.118, 0.593, 19.271], [5.531, 9.936, 21.983], [7.287, 3.569, 21.687], [2.032, 3.239, 23.496], [9.795, 6.167, 19.092], [2.053, 0.039, 19.763], [4.036, 3.998, 19.442], [9.071, 9.797, 19.797], [0.283, 6.1, 21.494], [5.536, 4.686, 21.972], [5.532, 0.801, 23.46], [0.28, 7.343, 23.083], [0.187, 10.036, 17.486], [3.781, 7.344, 23.083], [10.409, 7.406, 15.978], [9.027, 8.487, 23.508], [5.318, 2.41, 19.694], [7.328, 3.203, 19.349], [0.841, 7.37, 18.754], [6.647, 3.004, 16.157], [0.281, 2.096, 23.077], [2.031, 6.044, 23.45], [3.785, 3.568, 21.685], [2.031, 0.797, 23.45], [0.279, 0.849, 21.494], [5.846, 4.83, 19.93], [7.367, 0.089, 18.996], [7.278, 7.343, 23.084], [6.909, 1.728, 17.716], [1.153, 8.29, 17.102], [2.031, 9.931, 21.978], [5.054, 8.801, 17.107], [1.425, 3.855, 17.927], [4.916, 4.008, 15.506], [3.13, 7.846, 16.398], [2.181, 4.663, 16.226], [1.25, 1.421, 12.316], [3.789, 0.849, 21.496], [2.031, 8.486, 23.506], [3.916, 0.825, 19.311], [8.757, 1.722, 19.302], [7.278, 0.849, 21.497], [0.283, 3.569, 21.683], [5.528, 8.49, 23.512], [2.035, 4.683, 21.972], [9.032, 6.046, 23.452], [5.534, 3.243, 23.498], [8.182, 7.857, 16.086], [3.226, 2.568, 18.208], [10.299, 7.797, 12.752], [10.28, 4.632, 15.221], [5.827, 6.85, 16.492], [0.614, 4.852, 11.617], [4.273, 4.306, 13.253], [5.844, 2.666, 12.299], [6.009, 6.932, 13.258], [0.139, 9.153, 10.538], [10.297, 4.938, 17.64], [3.336, 1.637, 15.987], [9.716, 1.359, 16.192], [8.452, 3.108, 15.483], [8.358, 6.601, 11.341], [3.368, 8.565, 14.017]]}, "structure_after_r2SCAN": {"cell_angstrom": [10.5, 10.5, 29.0], "elements": "O O Si O O O O O O Si Si O Si Si Si O O O Si O O O Si O O O Si Si O O Si O O O Si O Si O O Si O O O O O Si O Si O Si Si O O Si Si Si O O O O O Si O O O O Si Si O O O O Hf O O Hf Hf O O Hf O O O Hf O O O O O O O O O Hf O O O Hf Hf O O Hf O Hf O O Hf O Hf O Hf O O O Hf O Hf Hf O O O O O Hf Hf O Hf Hf Hf Hf O O O O O O Hf O O O O Hf O O Ca O O Ca O Mg Ca O Mg O O Ca Ca O O Ca", "tags": "0111101110000010111110111110000101101110001000100110001101101110110101012112212111112221121122221122211112222121211112222211211211111122112222221111111111111111", "positions_angstrom": [[4.499, 5.243, 8.312], [2.053, 2.477, 9.821], [6.58, 4.011, 11.563], [5.668, 0.18, 12.67], [2.265, 8.273, 11.834], [5.368, 9.921, 8.142], [5.562, 1.354, 15.054], [9.045, 0.782, 9.956], [9.802, 5.312, 12.987], [0.792, 3.009, 8.963], [7.914, 2.068, 6.688], [8.447, 5.785, 8.822], [2.76, 0.124, 5.948], [0.438, 2.083, 6.178], [7.869, 7.003, 9.782], [2.792, 8.955, 5.535], [0.73, 6.502, 10.579], [8.294, 8.579, 9.488], [9.053, 6.745, 12.767], [7.955, 7.197, 13.86], [8.504, 9.714, 11.897], [0.823, 3.657, 5.793], [3.723, 8.129, 11.048], [5.977, 1.054, 10.168], [4.845, 8.181, 12.163], [7.787, 3.359, 10.68], [2.298, 2.36, 11.42], [3.788, 9.513, 8.336], [1.086, 4.467, 8.244], [6.609, 2.054, 5.683], [2.963, 7.455, 6.366], [6.254, 6.878, 9.601], [4.731, 3.863, 6.058], [3.737, 1.639, 11.581], [5.001, 5.846, 9.712], [4.02, 1.155, 5.53], [0.737, 7.893, 11.318], [2.412, 0.098, 14.282], [0.994, 2.201, 14.861], [8.201, 5.135, 7.365], [9.337, 1.757, 5.935], [6.716, 5.608, 6.796], [8.884, 1.754, 12.344], [8.079, 3.522, 7.392], [2.84, 0.066, 7.567], [6.01, 0.874, 8.558], [6.514, 5.101, 12.708], [5.057, 2.26, 6.216], [9.622, 5.495, 6.594], [8.932, 2.202, 10.78], [5.308, 1.332, 11.626], [3.342, 8.028, 7.843], [1.396, 0.926, 5.488], [5.08, 5.308, 6.783], [8.831, 0.277, 13.064], [6.064, 0.057, 14.255], [7.493, 1.018, 7.879], [7.736, 0.096, 14.262], [5.408, 4.499, 10.522], [1.676, 6.366, 6.382], [3.771, 6.641, 10.37], [1.163, 0.986, 13.806], [10.169, 3.141, 10.169], [4.261, 6.503, 5.985], [3.65, 9.355, 9.952], [5.46, 9.174, 14.833], [0.707, 5.04, 6.732], [9.128, 9.678, 10.384], [0.707, 1.94, 7.76], [2.217, 3.841, 12.055], [5.08, 1.998, 7.829], [10.22, 0.14, 13.896], [8.886, 4.58, 21.754], [5.398, 10.144, 19.595], [5.093, 7.738, 18.68], [3.634, 1.994, 22.86], [7.134, 1.995, 22.862], [4.133, 6.313, 14.026], [5.383, 5.943, 23.235], [3.837, 5.696, 15.916], [1.925, 4.372, 19.523], [6.911, 9.458, 17.251], [8.125, 6.885, 18.185], [6.199, 6.188, 18.315], [0.13, 8.717, 21.478], [8.887, 3.138, 23.284], [3.634, 8.716, 21.475], [4.211, 5.243, 17.844], [6.875, 4.295, 17.489], [3.638, 5.995, 21.276], [3.852, 10.394, 17.275], [8.714, 4.503, 19.679], [7.128, 8.715, 21.477], [8.879, 9.829, 21.761], [7.132, 5.996, 21.276], [8.88, 0.695, 23.234], [0.34, 2.058, 17.811], [-0.032, 0.512, 19.084], [5.382, 9.833, 21.764], [7.139, 3.466, 21.468], [1.883, 3.136, 23.278], [9.754, 6.129, 18.977], [1.903, -0.058, 19.536], [3.924, 3.907, 19.223], [8.914, 9.725, 19.584], [0.135, 5.997, 21.275], [5.387, 4.583, 21.753], [5.383, 0.698, 23.24], [0.131, 7.24, 22.864], [0.02, 9.956, 17.266], [3.633, 7.241, 22.864], [10.38, 7.291, 15.844], [8.878, 8.384, 23.289], [5.214, 2.302, 19.412], [7.238, 3.16, 19.15], [0.776, 7.367, 18.608], [6.607, 2.994, 15.963], [0.133, 1.993, 22.858], [1.882, 5.941, 23.231], [3.637, 3.465, 21.466], [1.882, 0.694, 23.231], [0.13, 0.746, 21.275], [5.727, 4.719, 19.725], [7.228, 0.091, 18.871], [7.129, 7.24, 22.865], [6.95, 1.707, 17.492], [1.084, 8.252, 16.95], [1.882, 9.828, 21.759], [5.0, 8.72, 17.004], [1.306, 3.749, 17.731], [4.806, 3.926, 15.329], [3.061, 7.774, 16.257], [2.071, 4.656, 16.069], [1.245, 1.408, 12.214], [3.64, 0.746, 21.277], [1.882, 8.384, 23.287], [3.765, 0.726, 19.097], [8.646, 1.682, 19.235], [7.13, 0.746, 21.278], [0.135, 3.466, 21.464], [5.38, 8.387, 23.293], [1.886, 4.58, 21.753], [8.883, 5.943, 23.233], [5.385, 3.14, 23.279], [8.182, 7.923, 16.041], [3.082, 2.481, 18.002], [10.296, 7.831, 12.658], [10.167, 4.783, 15.156], [5.784, 6.813, 16.352], [0.594, 4.892, 11.563], [4.238, 4.327, 13.098], [5.908, 2.695, 12.279], [5.997, 6.967, 13.344], [0.166, 9.179, 10.443], [10.224, 4.906, 17.515], [3.347, 1.636, 15.793], [9.615, 1.334, 16.02], [8.402, 3.135, 15.29], [8.306, 6.691, 11.288], [3.331, 8.528, 13.959]]}, "run_times": ["melt and quench of 2 cells with the learned potential PET-MAD, 64 runs (160 atoms): 1,933 to 5,438 s each on 4 vCPUs (AMD EPYC, Intel Xeon).", "r²SCAN relaxation, 127 runs (160 atoms): 93 to 488 s each on 16 vCPUs (AMD EPYC, Intel Xeon).", "HSE06 single point, 4 runs (160 atoms): 426 to 916 s each on 16 vCPUs (AMD EPYC, Intel Xeon)."]}